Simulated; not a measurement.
{"material": "amorphous SiO₂/largely crystalline HfO₂ with an oxide layer of Eu", "family": "dipole layers between amorphous silica and largely crystalline hafnia", "design": {"dopant": "Eu", "codopant": null, "share": 50}, "added_cations_1e14_per_cm2": {"Eu": 7.26}, "method": "Learned potentials made this structure. NEP89 quenched the two films, and PET-MAD relaxed them, and then, with every mass set to 25 u, melted the middle of the stack at 5000 K, held it at 3200 K for 4.5 ps, cooled it to 1400 K in 9 ps and then to 100 K, and relaxed it. r²SCAN in VASP at 420 eV (PAW, Γ point, dipole correction) then relaxed it for up to 12 steps, towards 0.12 eV/Å. Atoms tagged 0 stayed where the potentials put them, and those tagged 2 moved as one body. A threshold shift is the vacuum step of a blank, which is the same stack with a layer of HfO₂, less this stack's. The learned potential is poor for open 4f shells, so it melted Y in place of Eu, and only the DFT relaxation tells the two apart. There Eu is trivalent, with its 4f electrons held in the core, so their levels are left out of the gap. Our DFT code has no PAW file of Eu, Gd or Yb with 4f in the core, so VASP calculated these cells. The undoped ones are our DFT code's.", "check_against_measurements": "This method missed its check: for six elements, differences between mean shifts were 0.32 V off, where 0.25 was allowed and predicting no change gives 0.44. That supports a large change's direction, and not its size. The other quantities are unchecked. No measured shift was compared for Eu.", "limits": "There is no silicon channel, gate metal or fixed charge, and the layer was put at the interface by hand. The potentials have no explicit long-range electrostatics. PET-MAD's energies favour large dipoles more than r²SCAN's do, so it probably exaggerates differences between layers. The slab's free faces can set its gap. The melt's height is fixed by an assumed volume for each oxide, which the added thickness mostly repeats.", "note": "This is one small glass. Its step scatters from glass to glass by 0.6 to 1.2 V, depending on the layer, so only the mean of many is a prediction. A state's shares are of its weight inside VASP's PAW spheres, and another division would give other shares.", "zero_of_the_shifts": "The blank only adds HfO₂ to HfO₂, which should shift nothing, yet its vacuum step lies 0.26 ± 0.05 V from that of the stack with no layer, for an unknown cause. So the zero of these shifts is unsure by about that much, and those from the blank were mostly more negative than the measured ones.", "threshold_shift_of_all_cells_V": {"mean": -0.406, "standard_error": 0.071, "cells": 128, "mean_from_the_stack_with_no_layer": -0.141}, "r2SCAN": {"vacuum_step_hafnia_less_silica_eV": -0.86, "slab_gap_eV": 4.471, "highest_filled_state_shares": {"Si": 0.0, "O": 0.95, "Hf": 0.05, "Eu": 0.0}, "lowest_empty_state_shares": {"Si": 0.0, "O": 0.16, "Hf": 0.83, "Eu": 0.0}, "threshold_shift_V": -0.684, "largest_force_left_eV_per_angstrom": 0.33, "dopants": {"Eu": {"effective_coordination_number": 5.11, "oxygen_bond_angstrom": 2.283, "share_of_its_oxygens_on_Si": 0.47, "share_of_its_oxygens_on_Hf": 0.56}}, "Si_O_Si_bridges": 40, "oxygens_on_one_Si": 16, "O_O_bonds": 0}, "structure_from_the_learned_potentials": {"cell_angstrom": [10.5, 10.5, 29.0], "elements": "Si O Si Si Si O O O O Si O O Si O O O O O Si O O Si O O Si Si O Si O Si O O O O Si O O Si O Si O O O Si Si O Si Si Si O Si O O O Si O O O O O O O O Si O O O O O Si O O Hf O Hf O O O O O O Hf O O O Hf Hf O Hf O O Hf Hf Hf O O Hf O Hf O O Hf Hf Hf O Hf O O O Hf O O Hf Hf Hf O O O O O O Hf O O Hf O O O O O O O O O O Hf O O Hf Hf O O O O O Eu O Eu O Eu O Eu Eu Eu O O Eu O O O O O Eu O", "tags": "00001001110001000001110011011001110110111000011011000011100110111100100022121212221221212222211121112112212222112212212112211122222111111211111111111111111111111111", "positions_angstrom": [[8.664, 9.329, 6.138], [10.185, 8.838, 6.077], [7.684, 6.596, 5.991], [7.259, 2.282, 8.417], [7.811, 8.963, 11.543], [2.057, 10.131, 6.059], [5.978, 1.662, 7.623], [3.245, 5.859, 11.649], [5.553, 7.239, 11.865], [2.825, 2.401, 8.96], [9.453, 3.037, 5.144], [3.985, 9.291, 7.534], [4.941, 5.082, 6.164], [10.315, 0.206, 9.389], [10.035, 4.465, 7.393], [1.264, 8.725, 8.122], [8.048, 9.364, 7.658], [1.68, 3.224, 8.19], [7.469, 8.053, 8.457], [4.541, 1.099, 11.714], [3.765, 7.333, 9.692], [2.208, 9.471, 12.121], [6.226, 5.941, 5.648], [8.746, 0.332, 5.527], [5.332, 4.332, 9.029], [4.556, 6.462, 10.94], [8.416, 2.32, 7.301], [9.218, 0.915, 10.421], [4.221, 3.18, 9.134], [5.539, 1.998, 6.077], [4.389, 0.881, 5.807], [2.069, 0.561, 12.53], [10.281, 8.03, 10.101], [7.85, 1.374, 9.626], [3.386, 0.126, 6.848], [2.389, 2.134, 10.503], [0.49, 4.947, 9.839], [2.026, 5.938, 6.011], [8.853, 10.208, 11.456], [4.951, 10.026, 11.475], [6.833, 3.732, 8.942], [6.88, 1.986, 5.154], [7.811, 8.13, 5.389], [4.512, 8.522, 8.835], [0.859, 4.606, 8.307], [9.828, 2.138, 11.237], [8.377, 5.186, 14.689], [1.22, 8.806, 6.501], [3.081, 1.768, 11.907], [5.386, 5.238, 10.32], [9.922, 4.499, 5.764], [8.8, 5.603, 5.369], [1.813, 5.718, 7.612], [5.887, 7.891, 8.316], [9.639, 10.199, 16.496], [8.668, 4.021, 15.818], [6.416, 9.718, 12.04], [4.932, 5.23, 7.767], [3.539, 5.602, 5.546], [1.892, 9.37, 10.525], [8.23, 4.761, 13.159], [0.9, 5.006, 5.248], [4.826, 9.708, 9.91], [0.561, 9.27, 9.5], [7.671, 8.259, 10.071], [8.232, 8.072, 12.854], [4.967, 3.49, 5.853], [1.839, 7.519, 5.758], [1.256, 8.525, 12.953], [8.409, 1.913, 5.73], [7.998, 6.759, 7.605], [3.024, 1.074, 8.092], [6.166, 5.278, 22.33], [7.278, 3.528, 22.04], [7.153, 1.744, 18.513], [9.999, 0.025, 21.842], [2.927, 2.842, 13.083], [7.609, 1.779, 23.854], [6.888, 7.216, 18.173], [4.8, 1.775, 23.806], [9.998, 3.521, 21.838], [3.502, 0.025, 23.429], [0.88, 9.117, 20.083], [2.03, 0.024, 22.037], [7.28, 0.03, 22.04], [4.822, 6.949, 19.581], [0.914, 1.775, 22.319], [3.561, 5.355, 20.078], [0.916, 8.775, 22.322], [2.358, 8.776, 23.852], [2.357, 1.778, 23.845], [8.754, 3.525, 23.427], [0.916, 5.274, 22.32], [9.678, 3.636, 19.662], [0.677, 5.052, 20.289], [3.067, 3.683, 18.167], [6.167, 8.779, 22.328], [6.201, 5.473, 20.158], [7.939, 7.19, 19.95], [5.954, 1.855, 20.184], [4.75, 0.028, 21.846], [1.888, 8.952, 18.223], [0.238, 4.155, 15.957], [8.753, 0.027, 23.429], [7.611, 5.276, 23.856], [1.969, 5.254, 18.861], [10.052, 1.776, 23.798], [4.8, 5.277, 23.805], [2.028, 7.025, 22.038], [6.164, 1.778, 22.329], [0.632, 1.846, 19.888], [0.204, 10.316, 17.759], [3.503, 7.024, 23.43], [3.5, 3.525, 23.429], [9.864, 10.447, 19.755], [9.997, 7.024, 21.838], [4.8, 8.775, 23.802], [4.016, 6.452, 14.479], [2.357, 5.275, 23.85], [2.826, 0.26, 18.055], [8.623, 1.56, 19.891], [8.756, 7.026, 23.43], [7.61, 8.782, 23.855], [8.38, 3.3, 18.178], [1.946, 2.01, 18.32], [0.466, 3.959, 18.051], [4.749, 7.026, 21.845], [10.052, 5.273, 23.795], [4.749, 3.525, 21.846], [2.029, 3.527, 22.033], [10.052, 8.77, 23.798], [9.034, 8.682, 16.286], [8.654, 8.936, 19.309], [5.826, 3.309, 18.061], [9.773, 6.046, 14.996], [7.113, 9.032, 17.193], [3.375, 1.941, 19.876], [7.278, 7.029, 22.045], [4.578, 3.498, 19.68], [3.149, 6.83, 16.227], [1.874, 5.313, 15.699], [6.134, 8.458, 20.27], [1.628, 6.919, 17.933], [1.271, 2.326, 16.306], [3.8, 9.2, 12.321], [1.381, 6.736, 10.727], [6.087, 8.754, 15.633], [9.983, 8.073, 14.174], [2.402, 8.63, 16.251], [2.497, 5.013, 13.509], [6.067, 10.493, 18.127], [4.476, 0.02, 19.631], [5.989, 7.388, 13.968], [9.887, 4.144, 11.968], [4.397, 6.306, 17.676], [8.754, 5.523, 19.303], [1.171, 1.521, 14.357], [0.367, 3.462, 14.023], [3.544, 8.51, 19.306], [10.298, 10.457, 15.041], [7.071, 5.942, 15.297], [8.312, 0.471, 17.057], [7.164, 5.002, 17.525], [0.723, 5.769, 12.497]]}, "structure_after_r2SCAN": {"cell_angstrom": [10.5, 10.5, 29.0], "elements": "Si O Si Si Si O O O O Si O O Si O O O O O Si O O Si O O Si Si O Si O Si O O O O Si O O Si O Si O O O Si Si O Si Si Si O Si O O O Si O O O O O O O O Si O O O O O Si O O Hf O Hf O O O O O O Hf O O O Hf Hf O Hf O O Hf Hf Hf O O Hf O Hf O O Hf Hf Hf O Hf O O O Hf O O Hf Hf Hf O O O O O O Hf O O Hf O O O O O O O O O O Hf O O Hf Hf O O O O O Eu O Eu O Eu O Eu Eu Eu O O Eu O O O O O Eu O", "tags": "00001001110001000001110011011001110110111000011011000011100110111100100022121212221221212222211121112112212222112212212112211122222111111211111111111111111111111111", "positions_angstrom": [[8.664, 9.329, 6.138], [10.185, 8.838, 6.077], [7.684, 6.596, 5.991], [7.259, 2.282, 8.417], [7.702, 8.982, 11.545], [2.057, 10.131, 6.059], [5.978, 1.662, 7.623], [3.141, 5.859, 11.606], [5.417, 7.362, 11.673], [2.811, 2.389, 8.966], [9.453, 3.037, 5.144], [3.985, 9.291, 7.534], [4.941, 5.082, 6.164], [10.323, 0.318, 9.428], [10.035, 4.465, 7.393], [1.264, 8.725, 8.122], [8.048, 9.364, 7.658], [1.68, 3.224, 8.19], [7.469, 8.053, 8.457], [4.408, 1.117, 11.746], [3.697, 7.312, 9.592], [2.097, 9.481, 12.129], [6.226, 5.941, 5.648], [8.746, 0.332, 5.527], [5.308, 4.321, 9.029], [4.44, 6.449, 10.864], [8.416, 2.32, 7.301], [9.207, 0.935, 10.492], [4.211, 3.157, 9.136], [5.539, 1.998, 6.077], [4.389, 0.881, 5.807], [1.936, 0.56, 12.536], [10.162, 8.143, 9.982], [7.886, 1.477, 9.677], [3.386, 0.126, 6.848], [2.314, 2.087, 10.472], [0.415, 4.956, 9.796], [2.026, 5.938, 6.011], [8.784, 10.21, 11.454], [4.843, 10.058, 11.48], [6.82, 3.74, 8.927], [6.88, 1.986, 5.154], [7.811, 8.13, 5.389], [4.512, 8.522, 8.835], [0.859, 4.606, 8.307], [9.803, 2.082, 11.461], [7.796, 5.279, 14.409], [1.22, 8.806, 6.501], [2.935, 1.772, 11.93], [5.317, 5.218, 10.326], [9.922, 4.499, 5.764], [8.8, 5.603, 5.369], [1.813, 5.718, 7.612], [5.887, 7.891, 8.316], [8.824, 10.448, 16.243], [8.077, 3.996, 15.401], [6.323, 9.799, 12.023], [4.932, 5.23, 7.767], [3.539, 5.602, 5.546], [1.846, 9.404, 10.508], [7.762, 4.917, 12.857], [0.9, 5.006, 5.248], [4.743, 9.717, 9.917], [0.532, 9.355, 9.466], [7.606, 8.281, 10.066], [8.057, 8.091, 12.834], [4.967, 3.49, 5.853], [1.839, 7.519, 5.758], [1.081, 8.543, 12.873], [8.409, 1.913, 5.73], [7.998, 6.759, 7.605], [3.024, 1.074, 8.092], [5.253, 5.482, 22.009], [6.364, 3.732, 21.718], [6.286, 1.969, 18.222], [9.086, 0.23, 21.521], [2.665, 2.888, 13.015], [6.695, 1.983, 23.532], [6.1, 7.419, 17.9], [3.886, 1.98, 23.484], [9.085, 3.725, 21.516], [2.588, 0.229, 23.107], [-0.038, 9.313, 19.779], [1.116, 0.229, 21.715], [6.366, 0.234, 21.719], [3.931, 7.124, 19.304], [0.001, 1.979, 21.998], [2.704, 5.49, 19.74], [0.003, 8.979, 22.0], [1.444, 8.98, 23.53], [1.444, 1.982, 23.523], [7.84, 3.729, 23.105], [0.003, 5.478, 21.998], [8.832, 3.811, 19.351], [-0.164, 5.204, 19.962], [2.206, 3.779, 17.836], [5.254, 8.984, 22.007], [5.369, 5.726, 19.864], [7.076, 7.348, 19.68], [5.066, 2.076, 19.884], [3.837, 0.232, 21.524], [0.928, 9.106, 17.978], [-0.415, 4.222, 15.656], [7.84, 0.232, 23.107], [6.697, 5.48, 23.534], [1.123, 5.361, 18.528], [9.138, 1.98, 23.477], [3.887, 5.481, 23.483], [1.115, 7.229, 21.716], [5.25, 1.983, 22.008], [-0.256, 2.023, 19.592], [-0.631, 10.609, 17.524], [2.589, 7.228, 23.108], [2.586, 3.729, 23.107], [8.958, 10.691, 19.468], [9.083, 7.228, 21.517], [3.887, 8.979, 23.48], [3.392, 6.732, 14.377], [1.444, 5.479, 23.529], [1.945, 0.347, 17.708], [7.725, 1.78, 19.617], [7.843, 7.23, 23.108], [6.697, 8.986, 23.534], [7.538, 3.502, 17.868], [1.059, 2.105, 17.977], [-0.363, 4.053, 17.741], [3.836, 7.23, 21.524], [9.138, 5.478, 23.473], [3.836, 3.73, 21.525], [1.116, 3.731, 21.712], [9.139, 8.975, 23.476], [8.296, 8.895, 16.156], [7.754, 9.152, 19.07], [4.948, 3.481, 17.768], [9.166, 6.111, 14.872], [6.389, 9.252, 17.03], [2.46, 2.074, 19.542], [6.365, 7.233, 21.724], [3.663, 3.621, 19.358], [2.353, 7.059, 16.01], [1.264, 5.437, 15.578], [5.206, 8.662, 19.954], [0.826, 7.083, 17.723], [0.489, 2.391, 15.938], [3.7, 9.221, 12.355], [1.304, 6.835, 10.613], [5.331, 9.041, 15.486], [9.785, 8.183, 14.269], [1.173, 8.684, 15.884], [2.122, 5.018, 13.436], [5.276, 10.727, 17.842], [3.623, 0.14, 19.29], [5.418, 7.637, 13.853], [9.498, 4.367, 11.697], [3.614, 6.466, 17.401], [7.918, 5.698, 19.07], [0.344, 1.586, 13.822], [-0.041, 3.722, 13.708], [2.618, 8.628, 18.964], [9.499, 10.64, 14.794], [6.457, 5.997, 15.009], [7.501, 0.718, 16.804], [6.293, 5.215, 17.245], [0.43, 5.909, 12.338]]}, "run_times": ["melt and quench of 2 cells with the learned potential PET-MAD, 64 runs (164 atoms): 2,331 to 5,099 s each on 4 vCPUs (AMD EPYC, Intel Xeon).", "r²SCAN relaxation in VASP, 128 runs (164 atoms): 930 to 4,250 s each on 16 vCPUs (AMD EPYC, Intel Xeon).", "HSE06 single point in VASP, 4 runs (164 atoms): 1,273 to 1,551 s each on 16 vCPUs (AMD EPYC)."]}